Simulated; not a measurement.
{"formula": "BaCuNpSe3", "space_group": "P2_1/m", "property": "orbital make-up of the electronic states", "method": {"name": "r²SCAN+rVV10, with Löwdin's projections of the states", "program": "our DFT code", "known_error": "In our tests on 61 crystals, our DFT code and VASP agreed within 0.05 eV on a centre and 1 point on a share nine times in ten, but another choice of orbitals often changes a share by 10 to 60% of itself, and typically moves a centre by 0.1 eV, or by 0.3 for an early metal's d and 0.7 for a metal's p."}, "notes": ["Our DFT code projects the states on free atoms' orbitals, made orthogonal by Löwdin's method, and our own script averages over energy, so counts and shares are approximate.", "A shell's centre is the mean energy of the middle 80% of its filled states, over all its element's atoms, and its marks are the means around their 10% and 90% points. Its count includes its share of the bonds, so a formally empty shell has one too.", "Energies are from the valence-band top, and states are counted down to −12 eV, or −17 for Ba 5p, Np 6d and Se 4p. A shell may have gaps between its marks, so its centre is a mean and needn't be a level. Weight in a distant band can pull a mark far out, and the centre too.", "In reality the 5f states of Np are much changed by spin–orbit coupling and by correlation, which are left out, so their figures are only a rough guide.", "The shares of the highest filled and the lowest empty state are means over any states that are degenerate with them. Those within 0.3 eV can differ, since a flatter band nearby can outweigh that state.", "The rest of the states lies in shells that aren't named, such as most elements' outer s, or in no orbital, as between the atoms. Most metals' empty p shells aren't projected on, so their neighbours' counts and shares take in part of that weight.", "The empty d shell of Ba is projected on for the shares, and not for the counts.", "The d shells of Ba and Np are wide enough to take in part of the neighbours' states, so their weight in the filled states can be too high.", "These states are calculated without spin–orbit coupling, which would split Ba 5p and Se 4p, and could mix or swap the make-up of the band edges.", "The remaining notes are on the crystal's structure and ground state.", "A partly filled 5f shell has several states in r²SCAN, and a calculation can end in one that is up to 0.1 eV per atom above the lowest, with another gap and another ranking of the magnetic orders.", "The ground state's moments on neptunium are the spins alone, without the orbital moments that spin–orbit coupling brings. The real moments on neptunium, and their order, may be quite different, or they may vanish.", "r²SCAN puts the filled 5f levels of neptunium too high and the empty ones too low, so the real gap may be much wider than r²SCAN's.", "With spin–orbit coupling a gap in r²SCAN+rVV10 is usually too narrow, so it needn't be nearer the real one than the gap without.", "r²SCAN+rVV10 can choose the wrong magnetic order, or give one to a crystal that really has none."], "caution": "The crystal's structure or ground state is in some doubt; see the notes after the results.", "structure": {"cell": {"a": 4.215, "b": 10.856, "c": 7.27, "beta": 106.87}, "sites": [["Ba", "2e", 0.2534, 0.25, 0.5096], ["Cu", "2e", 0.5263, 0.25, 0.0656], ["Np", "2a", 0, 0, 0], ["Se", "2e", 0.9296, 0.25, 0.8633], ["Se", "4f", 0.3632, 0.5677, 0.7252]], "relaxed_in": "r²SCAN+rVV10", "starting_structure": "a calculated one from the Open Quantum Materials Database"}, "values": {"filled_shells": {"Ba 5p": {"electrons_per_atom": 6.0, "centre_eV": -13.85, "lower_mark_eV": -14.5, "upper_mark_eV": -12.9}, "Cu 3d": {"electrons_per_atom": 9.8, "centre_eV": -2.63, "lower_mark_eV": -4.0, "upper_mark_eV": -1.6}, "Np 6d": {"electrons_per_atom": 2.1, "centre_eV": null, "lower_mark_eV": null, "upper_mark_eV": -1.8}, "Np 5f": {"electrons_per_atom": 4.2, "centre_eV": -0.68, "lower_mark_eV": -2.1, "upper_mark_eV": -0.3}, "Se 4p": {"electrons_per_atom": 4.9, "centre_eV": -3.44, "lower_mark_eV": -5.0, "upper_mark_eV": -1.7}}, "shares_within_0.3_eV_of_the_valence_band_top_percent": {"Np 5f": 74, "Se 4p": 16, "Cu 3d": 3, "Np 6d": 3, "Ba 5d": 2, "the rest": 2}, "shares_within_0.3_eV_of_the_conduction_band_bottom_percent": {"Np 6d": 46, "Ba 5d": 31, "Se 4p": 7, "Np 5f": 6, "Cu 3d": 5, "the rest": 5}, "shares_of_the_highest_filled_state_percent": {"Np 5f": 69, "Se 4p": 24, "Cu 3d": 4, "Ba 5d": 2, "the rest": 1}, "shares_of_the_lowest_empty_state_percent": {"Np 6d": 48, "Ba 5d": 34, "Cu 3d": 7, "Se 4p": 5, "the rest": 5}, "other_spins_edge_below_the_valence_band_top_eV": 1.05, "other_spins_edge_above_the_conduction_band_bottom_eV": 0.33, "top_and_bottom_have_opposite_spins": false}, "ground_state": {"method": "r²SCAN+rVV10", "program": "our DFT code", "energy_above_hull_meV_per_atom": 0, "magnetic_order": "ferromagnetic", "kind_of_order_is_decided_in_this_method": false}, "notes_on_the_results": {"notes": ["Part of Np 6d lies far down, among the s bands, which pull its lower mark down to −13.4 eV, and can pull its centre too, which comes out at −4.74 eV, so neither is given as a value.", "The highest energy at which Ba 5p holds most of the states is −13.63 eV, with no empty range between that and the next filled states.", "The remaining notes are on the crystal's structure and ground state.", "The crystal's structure is within 0.1 Å of space group Cmcm.", "The magnetic order is undecided, since the lowest states are too close to rank with confidence.", "The gap depends on the order: in r²SCAN+rVV10 and on the same k-points, another state, with opposed spins and no net moment, has a gap that is 0.19 eV wider."]}, "run_times": {"this_property": ["Our DFT code, r²SCAN+rVV10 single point with density of states, 2 runs (12 atoms, 105 k-points, 560-point k-mesh for the density of states, spin-polarised): 7.6 to 8.9 min each on 16 vCPUs.", "Of these, the runs added for the analysis of the shells (methods run: r²SCAN+rVV10) used 2.4 vCPU-hours.", "Of these, the runs added for the analysis of the band edges (methods run: r²SCAN+rVV10) used 2.0 vCPU-hours.", "A calculation may also rest on runs that weren't added for it."]}}